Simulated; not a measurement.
{"material": "amorphous Zr₅₇Hf₄₃ oxide", "family": "amorphous high-κ oxides", "design": {"base": "Zr", "second": "Hf", "second_percent": 43, "third": null, "third_percent": 0, "fourth": null, "fourth_percent": 0, "nitrogen": 0}, "nominal_atomic_percent": {"Hf": 14.33, "O": 66.67, "Zr": 19.0}, "method": "One cell of this glass, which learned potentials quenched from the melt and DFT then relaxed. One cell's values scatter about the glass's. Springs kept the hot anions from pairing. So fast a quench leaves more disorder than a real glass has, and the composition may really crystallise or unmix. VASP then calculated the cells in r²SCAN+rVV10 at one k-point, without spin. A cell counts as relaxed if no force is over 0.15 eV/Å. A learned potential proposes how the ions follow a strain or a field, and directions in which it slides are pinned. That can leave one cell's modulus a fifth too high. The moduli are Voigt's averages, an upper bound. Neighbours are counted within 1.32 times the cation's usual distance to its three nearest anions, and their means are over the cations. The mean bond length averages each kind of bond's median. The formation energy is from the elements' crystals and molecules, whose runs had their own cutoff and k-meshes, with no correction. The electrons' responses are plain r²SCAN's. The spectrum is of independent electrons on a finer mesh, with the empty bands raised by HSE06's shift. Tauc's line is fitted where α is 30,000 to 200,000 per cm, and no gap is given where it ends well below the cells' lowest transitions. The index is at 633 nm, from ε∞ in a finite field, with that spectrum's dispersion.", "check_against_measurements": {"summary": "Against measurements on dense films and bulk glasses of oxides and oxynitrides, this method's mean error, and its root-mean-square error in a change, were: density 1% low and 5% (45 cases); Young's modulus 18% low and 21% (29 cases); index 1% high and 3% (34 cases); dielectric constant κ 3% low and 37% (76 cases); Tauc gap 13% low and 23% (31 cases, and 1 with no value). Over amorphous materials of all sorts, they were 1% high and 2% for 50 bond lengths, and 1% high and 13% for 53 coordination numbers. No formation energy or thermal conductivity was compared.", "properties": {"density": {"bar": "met", "least_change_taken_as_resolved": "12%"}, "Young's modulus": {"bar": "missed, with an error in a change of 21% (23% among films), against a bar of 11% and 64% for predicting no change", "least_change_taken_as_resolved": "26%"}, "refractive index": {"bar": "missed, with an error in a change of 4.1% among films, against a bar of 3.5% and 19% for predicting no change", "least_change_taken_as_resolved": "7%"}, "dielectric constant κ": {"bar": "missed, with an error in a change of 37% (45% among films), against a bar of 15% and 90% for predicting no change", "least_change_taken_as_resolved": "57%"}, "Tauc gap": {"bar": "missed, with an error in a change of 23%, against a bar of 9% and 39% for predicting no change", "least_change_taken_as_resolved": "26%"}, "mean bond length": {"bar": "missed, with an error in a change of 2.7% among films, against a bar of 2% and 22% for predicting no change", "least_change_taken_as_resolved": "4%"}, "mean coordination number": {"bar": "missed, with an error in a change of 13% (15% among films), against a bar of 10% and 69% for predicting no change", "least_change_taken_as_resolved": "17%"}}}, "known_limit": "In the comparison with measurements, five of nine films with much La or Zr had a calculated κ of 1.6 to 1.8 times the measured one, though two of LaLuO₃ had a third too little. So a rise in κ that comes from adding either may not be real.", "atoms_in_the_cell": {"Hf": 15, "O": 68, "Zr": 19}, "density_g_per_cm3": 7.313, "youngs_modulus_gpa": 138.268, "mean_coordination": 6.529, "mean_bond_length_angstrom": 2.134, "formation_energy_ev_per_atom": -3.674, "bulk_modulus_gpa": 139.676, "shear_modulus_gpa": 51.785, "failures": [], "structure_from_the_learned_potential": {"cubic_cell_side_angstrom": 10.804, "positions_angstrom": {"Hf": [[8.405, 0.036, 0.576], [3.814, 0.242, 5.756], [10.002, 10.59, 7.915], [6.126, 8.673, 1.472], [7.399, 2.104, 5.793], [10.352, 2.798, 7.173], [4.473, 3.418, 5.193], [7.851, 7.972, 9.066], [1.698, 5.634, 3.145], [2.678, 2.058, 8.487], [9.655, 2.955, 10.437], [1.557, 8.858, 6.721], [9.598, 10.764, 4.537], [6.523, 6.095, 3.415], [6.363, 2.495, 9.162]], "O": [[0.729, 7.018, 6.759], [6.865, 1.535, 7.547], [9.764, 7.396, 9.08], [5.069, 10.024, 9.659], [7.604, 7.582, 2.34], [6.538, 5.391, 1.441], [4.143, 4.885, 6.517], [0.735, 4.465, 6.906], [10.318, 4.818, 0.207], [3.259, 7.599, 6.862], [7.521, 0.055, 5.075], [8.498, 5.453, 3.278], [2.926, 6.199, 4.636], [6.353, 10.695, 1.155], [2.563, 0.573, 9.937], [6.21, 7.954, 7.814], [9.885, 10.074, 10.145], [1.871, 0.921, 1.718], [2.592, 7.939, 2.868], [8.476, 3.639, 1.405], [4.942, 7.15, 2.645], [1.205, 9.367, 0.859], [5.114, 1.72, 2.068], [7.568, 6.236, 10.126], [1.986, 3.915, 1.745], [8.325, 9.477, 7.631], [5.4, 1.498, 4.915], [9.759, 1.56, 8.837], [6.013, 7.004, 5.223], [1.149, 6.098, 9.155], [5.245, 7.593, 10.802], [4.547, 6.285, 8.583], [1.056, 1.491, 7.427], [7.704, 1.765, 10.488], [8.143, 6.419, 7.215], [2.665, 9.365, 4.927], [2.783, 3.633, 4.208], [9.86, 7.465, 1.051], [5.503, 4.312, 3.511], [9.33, 1.151, 6.314], [3.883, 9.608, 1.387], [7.548, 2.306, 3.532], [8.43, 10.539, 2.606], [0.338, 4.159, 3.561], [6.411, 3.937, 5.949], [5.629, 9.444, 3.426], [7.618, 8.991, 10.758], [3.114, 10.146, 7.455], [9.479, 4.057, 8.544], [4.568, 1.791, 9.359], [0.741, 9.355, 8.517], [9.046, 3.489, 5.607], [0.173, 6.735, 3.708], [8.687, 8.631, 4.742], [10.796, 9.951, 6.039], [1.498, 6.489, 1.049], [3.655, 2.088, 6.67], [2.726, 8.109, 9.875], [5.625, 3.52, 0.073], [10.002, 1.372, 0.911], [0.1, 9.641, 3.333], [5.18, 9.545, 5.926], [2.667, 0.833, 4.104], [10.489, 1.674, 3.792], [3.655, 5.519, 0.333], [6.369, 4.421, 8.623], [0.932, 2.681, 10.176], [2.741, 4.045, 8.837]], "Zr": [[8.638, 5.793, 0.998], [4.264, 8.55, 8.577], [6.398, 0.437, 3.239], [9.29, 3.541, 3.598], [1.599, 2.427, 3.157], [7.089, 8.918, 5.994], [0.793, 0.414, 0.035], [6.028, 5.708, 7.104], [2.072, 9.944, 2.85], [0.543, 7.921, 10.302], [6.359, 3.329, 1.906], [10.062, 5.914, 7.71], [4.365, 0.429, 0.224], [9.685, 7.976, 3.081], [3.33, 7.507, 0.948], [1.72, 4.644, 10.657], [2.439, 5.665, 7.412], [5.488, 5.491, 10.298], [4.013, 7.823, 4.546]]}}, "structure_relaxed_by_dft": {"cubic_cell_side_angstrom": 10.768, "positions_angstrom": {"Hf": [[8.372, 0.048, 0.588], [3.798, 0.246, 5.744], [9.989, 10.585, 7.893], [6.098, 8.647, 1.456], [7.372, 2.091, 5.77], [10.301, 2.802, 7.144], [4.452, 3.401, 5.171], [7.834, 7.976, 9.041], [1.721, 5.615, 3.146], [2.655, 2.028, 8.461], [9.634, 2.954, 10.397], [1.559, 8.845, 6.712], [9.578, 10.73, 4.521], [6.489, 6.064, 3.395], [6.336, 2.477, 9.134]], "O": [[0.74, 7.003, 6.714], [6.802, 1.51, 7.513], [9.732, 7.367, 9.04], [5.069, 9.998, 9.674], [7.569, 7.546, 2.315], [6.517, 5.357, 1.43], [4.147, 4.87, 6.481], [0.741, 4.432, 6.854], [10.297, 4.817, 0.189], [3.267, 7.604, 6.856], [7.497, 0.042, 5.065], [8.47, 5.448, 3.274], [2.864, 6.204, 4.711], [6.34, 10.677, 1.176], [2.554, 0.546, 9.91], [6.202, 7.934, 7.801], [9.84, 10.064, 10.089], [1.919, 0.915, 1.699], [2.582, 7.882, 2.882], [8.461, 3.631, 1.404], [4.915, 7.109, 2.629], [1.206, 9.32, 0.869], [5.054, 1.703, 2.069], [7.537, 6.228, 10.077], [1.996, 3.883, 1.71], [8.319, 9.449, 7.598], [5.374, 1.479, 4.904], [9.653, 1.591, 8.8], [5.987, 6.968, 5.205], [1.165, 6.083, 9.098], [5.222, 7.566, 10.753], [4.545, 6.262, 8.546], [0.994, 1.426, 7.446], [7.663, 1.781, 10.492], [8.113, 6.411, 7.16], [2.649, 9.348, 4.915], [2.784, 3.688, 4.153], [9.828, 7.448, 1.04], [5.486, 4.278, 3.49], [9.29, 1.149, 6.288], [3.889, 9.569, 1.412], [7.518, 2.28, 3.518], [8.41, 10.482, 2.611], [0.337, 4.142, 3.504], [6.39, 3.918, 5.907], [5.611, 9.384, 3.443], [7.591, 8.974, 10.736], [3.099, 10.154, 7.452], [9.453, 4.072, 8.516], [4.535, 1.784, 9.324], [0.743, 9.309, 8.504], [9.011, 3.485, 5.585], [0.189, 6.708, 3.691], [8.66, 8.586, 4.729], [10.768, 9.919, 6.018], [1.491, 6.461, 1.049], [3.597, 2.101, 6.63], [2.723, 8.081, 9.849], [5.573, 3.494, 0.063], [9.974, 1.371, 0.918], [0.11, 9.6, 3.326], [5.15, 9.501, 5.922], [2.655, 0.849, 4.1], [10.456, 1.668, 3.784], [3.643, 5.496, 0.335], [6.362, 4.388, 8.587], [0.933, 2.653, 10.114], [2.742, 4.019, 8.785]], "Zr": [[8.607, 5.781, 0.977], [4.27, 8.53, 8.576], [6.37, 0.418, 3.243], [9.259, 3.536, 3.565], [1.608, 2.425, 3.13], [7.071, 8.885, 5.979], [0.793, 0.399, 0.043], [6.02, 5.685, 7.073], [2.076, 9.898, 2.844], [0.554, 7.868, 10.261], [6.33, 3.296, 1.883], [10.031, 5.911, 7.65], [4.323, 0.46, 0.261], [9.646, 7.941, 3.071], [3.318, 7.477, 0.955], [1.726, 4.628, 10.598], [2.441, 5.651, 7.341], [5.47, 5.466, 10.254], [4.005, 7.803, 4.567]]}}, "run_times": ["melt and quench on the learned potential PET-MAD-S 1.6 (with VASP's single points, to correct its pressure), 4 runs (99 atoms): 5,641 to 10,044 s each on 4 vCPUs (AMD EPYC, Intel Xeon).", "r²SCAN+rVV10 relaxation in VASP, 6 runs (99 to 102 atoms): 300 to 1,304 s each on 16 vCPUs (AMD EPYC, Intel Xeon).", "r²SCAN response to a field in VASP, 4 runs (99 to 102 atoms): 1,273 to 2,703 s each on 16 vCPUs (AMD EPYC).", "r²SCAN+rVV10 force constants in VASP, 4 runs (99 to 102 atoms): 419 to 910 s each on 16 vCPUs (AMD EPYC, Intel Xeon).", "r²SCAN+rVV10 elastic constants in VASP, 5 runs (99 to 102 atoms): 791 to 1,302 s each on 16 vCPUs (AMD EPYC).", "HSE06 levels in VASP, 4 runs (99 to 102 atoms): 217 to 298 s each on 16 vCPUs (AMD EPYC).", "r²SCAN optical spectrum in VASP, 4 runs (99 to 102 atoms): 589 to 1,066 s each on 16 vCPUs (AMD EPYC, Intel Xeon).", "melt and quench on the learned potential PET-MAD-S 1.6, 2 runs (102 atoms): 5,128 to 8,525 s each on 4 vCPUs (AMD EPYC, Intel Xeon).", "r²SCAN+rVV10 elastic constants in VASP, with no result: 856 s on 16 vCPUs (AMD EPYC)."]}